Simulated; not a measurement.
{"formula": "Ta2IrPd6", "space_group": "C2/m", "property": "orbital make-up of the electronic states", "method": {"name": "r²SCAN, with Löwdin's projections of the states", "program": "our DFT code", "known_error": "In our tests on 61 crystals, our DFT code and VASP agreed within 0.05 eV on a centre and 1 point on a share nine times in ten, but another choice of orbitals often changes a share by 10 to 60% of itself, and typically moves a centre by 0.1 eV, or by 0.3 for an early metal's d and 0.7 for a metal's p."}, "notes": ["Our DFT code projects the states on free atoms' orbitals, made orthogonal by Löwdin's method, and our own script averages over energy, so counts and shares are approximate.", "A shell's centre is the mean energy of the middle 80% of its filled states, over all its element's atoms, and its marks are the means around their 10% and 90% points. Its count includes its share of the bonds, so a formally empty shell has one too.", "Energies are from the Fermi level, and states are counted down to −12 eV, or −17 for Ta 5d. A shell may have gaps between its marks, so its centre is a mean and needn't be a level. Weight in a distant band can pull a mark far out, and the centre too.", "Densities of states are of both spins, and are converged to about 5%, except beside narrow peaks and in dips. Those at the Fermi level are averaged over about 0.1 eV, so beside a steep edge they take in its tail.", "The rest of the states lies in shells that aren't named, such as most elements' outer s, or in no orbital, as between the atoms. Most metals' empty p shells aren't projected on, so their neighbours' counts and shares take in part of that weight.", "These states are calculated without spin–orbit coupling, which would split Ir 5d and Ta 5d."], "structure": {"cell": {"a": 11.979, "b": 3.851, "c": 6.278, "beta": 108.51}, "sites": [["Ta", "4i", 0.4412, 0, 0.686], ["Ir", "2a", 0, 0, 0], ["Pd", "4i", 0.1044, 0, 0.6631], ["Pd", "4i", 0.2199, 0, 0.3376], ["Pd", "4i", 0.3345, 0, 0.9998]], "relaxed_in": "r²SCAN", "starting_structure": "a calculated one from the Alexandria database"}, "values": {"filled_shells": {"Ta 5d": {"electrons_per_atom": 3.7, "centre_eV": -3.37, "lower_mark_eV": -5.7, "upper_mark_eV": -0.5}, "Ir 5d": {"electrons_per_atom": 8.0, "centre_eV": -3.32, "lower_mark_eV": -5.7, "upper_mark_eV": -0.8}, "Pd 4d": {"electrons_per_atom": 9.2, "centre_eV": -3.35, "lower_mark_eV": -5.3, "upper_mark_eV": -1.3}}, "states_at_the_fermi_level_per_eV_per_atom": 0.52, "mean_states_per_eV_per_atom_in_ranges_from_the_fermi_level": {"−1.5 to 0 eV": 0.8, "−0.3 to 0 eV": 0.63, "0 to 0.3 eV": 0.44, "0 to 1.5 eV": 0.58}, "shares_at_the_fermi_level_percent": {"Pd 4d": 38, "Ta 5d": 30, "Ir 5d": 11, "the rest": 21}, "states_at_the_fermi_level_per_eV_per_atom_of_its_element": {"Ta 5d": 0.7, "Ir 5d": 0.53, "Pd 4d": 0.3}}, "ground_state": {"method": "r²SCAN", "program": "our DFT code", "energy_above_hull_meV_per_atom": 82, "magnetic_order": "none"}, "notes_on_the_results": {"notes": ["Within 1.5 eV of the Fermi level the density of states, per eV and atom and averaged over about 0.1 eV, is highest (1.18) at the lower end of that range. Within 1.5 eV of the Fermi level it is lowest (0.37) at the upper end of that range."]}, "run_times": {"this_property": ["Our DFT code, r²SCAN single point with density of states (9 atoms, 600 k-points, 3,564-point k-mesh for the density of states): 41 s on 16 vCPUs (AMD EPYC)."]}}